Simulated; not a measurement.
{"formula": "Sr3YS4", "space_group": "Cmmm", "property": "orbital make-up of the electronic states", "method": {"name": "r²SCAN+rVV10, with Löwdin's projections of the states", "program": "our DFT code", "known_error": "In our tests on 61 crystals, our DFT code and VASP agreed within 0.05 eV on a centre and 1 point on a share nine times in ten, but another choice of orbitals often changes a share by 10 to 60% of itself, and typically moves a centre by 0.1 eV, or by 0.3 for an early metal's d and 0.7 for a metal's p."}, "notes": ["Our DFT code projects the states on free atoms' orbitals, made orthogonal by Löwdin's method, and our own script averages over energy, so counts and shares are approximate.", "A shell's centre is the mean energy of the middle 80% of its filled states, over all its element's atoms, and its marks are the means around their 10% and 90% points. Its count includes its share of the bonds, so a formally empty shell has one too.", "Energies are from the Fermi level, and states are counted down to −17 eV. A shell may have gaps between its marks, so its centre is a mean and needn't be a level. Weight in a distant band can pull a mark far out, and the centre too.", "Densities of states are of both spins, and are converged to about 5%, except beside narrow peaks and in dips. Those at the Fermi level are averaged over about 0.1 eV, so beside a steep edge they take in its tail.", "The rest of the states lies in shells that aren't named, such as most elements' outer s, or in no orbital, as between the atoms. Most metals' empty p shells aren't projected on, so their neighbours' counts and shares take in part of that weight.", "The empty d shell of Sr is projected on for the shares, and not for the counts.", "The d shells of Sr and Y are wide enough to take in part of the neighbours' states, so their weight in the filled states and at the Fermi level can be too high."], "structure": {"cell": {"a": 8.324, "b": 11.719, "c": 4.127}, "sites": [["Sr", "2a", 0, 0, 0], ["Sr", "4f", 0.25, 0.25, 0.5], ["Y", "2b", 0.5, 0, 0], ["S", "4h", 0.2659, 0, 0.5], ["S", "4i", 0, 0.2597, 0]], "relaxed_in": "r²SCAN+rVV10", "starting_structure": "a calculated one from the Alexandria database"}, "values": {"filled_shells": {"Y 4d": {"electrons_per_atom": 2.0, "centre_eV": null, "lower_mark_eV": null, "upper_mark_eV": -0.2}, "S 3p": {"electrons_per_atom": 5.2, "centre_eV": -4.58, "lower_mark_eV": -5.5, "upper_mark_eV": -3.9}}, "states_at_the_fermi_level_per_eV_per_atom": 0.23, "mean_states_per_eV_per_atom_in_ranges_from_the_fermi_level": {"−1.5 to 0 eV": 0.083, "−0.3 to 0 eV": 0.21, "0 to 0.3 eV": 0.31, "0 to 1.5 eV": 0.42}, "shares_at_the_fermi_level_percent": {"Sr 4d": 45, "Y 4d": 43, "S 3p": 7, "the rest": 5}, "states_at_the_fermi_level_per_eV_per_atom_of_its_element": {"Sr 4d": 0.28, "Y 4d": 0.79, "S 3p": 0.033}}, "ground_state": {"method": "r²SCAN+rVV10", "program": "our DFT code", "energy_above_hull_meV_per_atom": 36, "magnetic_order": "none"}, "notes_on_the_results": {"notes": ["Part of Y 4d lies far down, among the s bands, which pull its lower mark down to −11.7 eV, and can pull its centre too, which comes out at −4.40 eV, so neither is given as a value.", "Within 1.5 eV of the Fermi level the density of states, per eV and atom and averaged over about 0.1 eV, is highest (0.60) at +1.45 eV. Unaveraged, it is under 0.002, as in a gap or a very light band, from about −3.29 to −0.94 eV."]}, "run_times": {"this_property": ["Our DFT code, r²SCAN+rVV10 single point with density of states, 2 runs (8 atoms, 324 k-points, 1,600-point k-mesh for the density of states): 20 to 22 s each on 16 vCPUs (AMD EPYC).", "Of these, the runs added for the analysis of the shells (methods run: r²SCAN+rVV10) used 5.3 vCPU-minutes.", "Of these, the runs added for the analysis of the Fermi level (methods run: r²SCAN+rVV10) used 5.9 vCPU-minutes.", "A calculation may also rest on runs that weren't added for it."]}}